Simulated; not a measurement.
{"formula": "RbCuThSe3", "space_group": "Cmcm", "property": "effective masses", "method": {"name": "r²SCAN+rVV10 without spin–orbit coupling or phonons, as the bare bands' conductivity masses, averaged over each edge's carriers at 300 K", "program": "The DFT code and BoltzTraP2 26.3.1", "known_error": "We have no test on the bands of thorium, whose masses depend strongly on the functional."}, "notes": ["A carrier's mass is the harmonic mean over directions.", "The distance to the next band is the least at one k-point, among the states within 0.1 eV of the edge.", "In reality an actinide's 5f bands are much changed by spin–orbit coupling and by correlation, which are left out, so the figures for any edge that is made of them are only a rough guide.", "Coordinates of k are in the reciprocal axes of the conventional cell.", "The remaining notes are on the crystal's structure and ground state.", "r²SCAN+rVV10 puts Cu's and Ag's filled d levels too high, so such a compound's gap is typically 0.6 to 1.1 eV too narrow, and can close."], "values": {"electron_mass_mₑ": 0.96, "electron_masses_by_direction_mₑ": {"along a": 0.58, "along b": 1.2, "along c": 1.7}, "electron_density_of_states_mass_mₑ": 1.0, "effective_density_of_conduction_states_at_300_K_per_cm3": 2.5e+19, "conduction_bottom_at": "zone-boundary point k = (0, 1, 0)", "distance_to_the_next_conduction_band_eV": 0.2, "hole_mass_mₑ": 1.2, "hole_masses_by_direction_mₑ": {"along a": 0.51, "along c": 2.2, "along b": 20}, "hole_density_of_states_mass_mₑ": 2.0, "effective_density_of_valence_states_at_300_K_per_cm3": 7.2e+19, "valence_top_at": "Γ", "distance_to_the_next_valence_band_eV": 0.05}, "structure": {"cell": {"a": 4.206, "b": 14.862, "c": 10.913}, "sites": [["Rb", "4c", 0, 0.2564, 0.25], ["Cu", "4c", 0, 0.5328, 0.25], ["Th", "4a", 0, 0, 0], ["Se", "4c", 0, 0.9369, 0.25], ["Se", "8f", 0, 0.3736, 0.5657]], "relaxed_in": "r²SCAN+rVV10", "starting_structure": "a calculated one from the Open Quantum Materials Database"}, "ground_state": {"method": "r²SCAN+rVV10", "program": "dft", "energy_above_hull_meV_per_atom": 0, "magnetic_order": "none"}, "run_times": {"this_property": ["r²SCAN+rVV10 single point with band energies, 6 runs (12 atoms, 48 k-points): from 11 s (bands at 119 k-points) to 47 s (bands at 320 k-points) on 16 vCPUs, summing to 2.4 min.", "BoltzTraP2, band interpolation and Boltzmann transport (12 atoms, 8 bands, 415 irreducible k-points): 11 s on 4 vCPUs (AMD EPYC).", "Together these used 38 vCPU-minutes."]}}